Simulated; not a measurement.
{"formula": "LaMoF6", "space_group": "C2/m", "property": "effective masses", "method": {"name": "r²SCAN+U without spin–orbit coupling or phonons, as the bare bands' conductivity masses, averaged over each edge's carriers at 300 K", "program": "The DFT code and BoltzTraP2 26.3.1"}, "notes": ["A carrier's mass is the harmonic mean over directions.", "The distance to the next band is the least at one k-point, among the states within 0.1 eV of the edge.", "A density-of-states mass is that of one band with both spins which would hold as many carriers.", "The moments are held in their order, which a real crystal may have lost at 300 K. Another order, even of nearly the same energy, can halve or double a heavy mass.", "Values are capped at 50 mₑ. A heavier mass is only rough, and the interpolation's noise can make it far too light.", "These masses can depend strongly on the U, and with the same U two codes differed by a quarter in one of our tests. Real carriers in such a crystal may hop as small polarons, which are left out.", "Coordinates of k are in the reciprocal axes of the conventional cell.", "The remaining notes are on the crystal's structure and ground state.", "The gap in r²SCAN+U may be too narrow, but a U on Mo or W can also open a gap in a crystal that is really a metal.", "r²SCAN+U can choose the wrong magnetic order, or give one to a crystal that really has none."], "caution": "Some of these results are doubtful; see the notes after them.", "structure": {"cell": {"a": 6.661, "b": 6.4, "c": 5.652, "beta": 108.71}, "sites": [["La", "2a", 0, 0, 0], ["Mo", "2d", 0, 0.5, 0.5], ["F", "4i", 0.1828, 0, 0.4461], ["F", "8j", 0.1058, 0.2994, 0.8031]], "relaxed_in": "r²SCAN+U (U = 2.7 eV on Mo)", "starting_structure": "a calculated one from the Alexandria database"}, "values": {"electron_mass_mₑ": "over 50", "electron_masses_by_direction_mₑ": {"at 7° from the normal to the bc plane": "over 50", "along b": "over 50", "at 7° from c": "over 50"}, "electron_density_of_states_mass_mₑ": 42, "effective_density_of_conduction_states_at_300_K_per_cm3": 6.7e+21, "conduction_bottom_at": "zone-boundary point k = (0, 0, 0.5)", "distance_to_the_next_conduction_band_of_its_spin_eV": 0.0, "distance_to_the_conduction_bottom_of_the_other_spin_eV": 0.0, "hole_mass_mₑ": 6.2, "hole_masses_by_direction_mₑ": {"at 5° from [101]": 3.5, "along b": 8.6, "at 15° from [10−1]": 12}, "hole_density_of_states_mass_mₑ": 5.5, "effective_density_of_valence_states_at_300_K_per_cm3": 3.2e+20, "valence_top_at": "zone-boundary point k = (0, 0, 0.5)", "distance_to_the_next_valence_band_of_its_spin_eV": 0.02, "distance_to_the_valence_top_of_the_other_spin_eV": 2.87}, "ground_state": {"method": "r²SCAN+U", "program": "dft", "energy_above_hull_meV_per_atom": 89, "magnetic_order": "ferromagnetic", "kind_of_order_is_decided_in_this_method": false}, "notes_on_the_results": {"notes": ["Electrons, whose edge lies at the zone-boundary point k = (0, 0, 0.5): 70 mₑ at 7° from the normal to the bc plane, 93 along b and 180 at 7° from c, with a harmonic mean of 98. Their density-of-states mass, that of one band with both spins which would hold as many carriers as all their valleys do, is 41.6 mₑ. At the edge's own wavevector, the next band of its spin lies 0.08 eV higher. Among the states within 0.1 eV of the edge, that vertical distance falls to zero. The other spin's edge lies at about the same level.", "The remaining notes are on the crystal's structure and ground state.", "The magnetic order is undecided, since the lowest states are too close to rank with confidence."], "on_the_method": {"known_error": "We have no test on magnets or on bands as narrow as its electrons' and holes', whose masses depend strongly on the functional and the U, and whose real carriers often hop as small polarons."}}, "run_times": {"this_property": ["r²SCAN+U single point with band energies, 4 runs (8 atoms, 384 k-points, spin-polarised): from 13 s (bands at 138 k-points) to 18 s (bands at 320 k-points) on 16 vCPUs (AMD EPYC), summing to 65 s.", "BoltzTraP2, band interpolation and Boltzmann transport (8 atoms, 17 bands, 408 irreducible k-points): 13 s on 4 vCPUs (AMD EPYC).", "Together these used 18 vCPU-minutes."]}}